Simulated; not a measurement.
{"formula": "La4Bi2O9", "space_group": "P1", "property": "relaxed structure and formation energy", "method": {"name": "r²SCAN", "program": "dft", "known_error": "On oxides and halides in our tests, it missed measured formation enthalpies by 0.07 eV per atom and volumes by 1% on average. Its competing phases and elements may have used one too. Put on one zero, their energies agreed within 0.13 meV per atom in nine of ten, but about one magnetic run in fifty ended in another state."}, "notes": ["The values with spin–orbit coupling rest on a further run, with no atom moved. All the others leave it out. In our tests on four compounds of Pb, formation energies lay 0.12 eV per atom below measured enthalpies on average without the coupling, and 0.03 below with it.", "The hull is built from a list of measured and predicted phases of these elements, in the same method. Most of those were relaxed by a learned potential and then loosely by DFT, which in a few left the potential's cell as it was.", "Without spin–orbit coupling, which lowers free atoms of Tl, Pb, Bi and Po, the cohesive energy is too high.", "A label such as La1 counts that element's sites, in the structure's order.", "The formation energy is relative to double hcp La, rhombohedral Bi and O₂ molecules.", "Our list of phases has no other structure of this formula, so none was compared.", "The relaxed crystal is itself among the listed phases, one from the Materials Project.", "With spin–orbit coupling a gap in r²SCAN is usually too narrow, so it needn't be nearer the real one than the gap without."], "caution": "Some of these results are doubtful; see the notes after them.", "structure": {"cell": {"a": 5.815, "b": 5.842, "c": 9.325, "alpha": 108.78, "beta": 93.94, "gamma": 92.45}, "sites": [["La", "1a", 0, 0, 0], ["La", "1a", 0.0092, 0.3597, 0.723], ["La", "1a", 0.0465, 0.6783, 0.3611], ["La", "1a", 0.5638, 0.4941, 0.0176], ["Bi", "1a", 0.4609, 0.8434, 0.7441], ["Bi", "1a", 0.6219, 0.0811, 0.3179], ["O", "1a", 0.1668, 0.598, 0.5796], ["O", "1a", 0.2702, 0.1703, 0.8591], ["O", "1a", 0.2928, 0.7077, 0.9003], ["O", "1a", 0.3832, 0.7468, 0.2599], ["O", "1a", 0.7608, 0.6578, 0.844], ["O", "1a", 0.7666, 0.1747, 0.8648], ["O", "1a", 0.8241, 0.8332, 0.1748], ["O", "1a", 0.837, 0.3302, 0.2028], ["O", "1a", 0.8519, 0.0498, 0.4926]], "relaxed_in": "r²SCAN", "before_relaxation": {"source": "a calculated one from the Materials Project", "space_group": "P1", "cell": {"a": 5.849, "b": 5.855, "c": 9.236, "alpha": 107.93, "beta": 93.52, "gamma": 91.3}, "sites": [["La", "1a", 0, 0, 0], ["La", "1a", 0.0223, 0.361, 0.7184], ["La", "1a", 0.0478, 0.6769, 0.3552], ["La", "1a", 0.558, 0.5033, 0.0119], ["Bi", "1a", 0.4703, 0.8474, 0.7341], ["Bi", "1a", 0.6184, 0.0941, 0.3244], ["O", "1a", 0.2252, 0.5618, 0.5545], ["O", "1a", 0.271, 0.1854, 0.8695], ["O", "1a", 0.2825, 0.7032, 0.8847], ["O", "1a", 0.3455, 0.7835, 0.2365], ["O", "1a", 0.7613, 0.6667, 0.8293], ["O", "1a", 0.7758, 0.189, 0.864], ["O", "1a", 0.8104, 0.8297, 0.1708], ["O", "1a", 0.8163, 0.3337, 0.2082], ["O", "1a", 0.8612, 0.035, 0.4979]]}}, "values": {"formation_energy_eV_per_atom": -2.823, "energy_above_hull_meV_per_atom": 96, "cohesive_energy_eV_per_atom": 5.88, "band_gap_eV": 2.89, "gap_is_direct": false, "least_direct_gap_eV": 3.08, "density_g_per_cm3": 6.22, "volume_Å3_per_atom": 19.9, "magnetic_order": "none", "formation_energy_with_spin_orbit_eV_per_atom": -2.769, "band_gap_with_spin_orbit_eV": 2.76, "least_direct_gap_with_spin_orbit_eV": 2.95, "dimensions_of_bonding": 3, "is_polar": true, "nearest_neighbours_Å": {"Bi–O": 2.09, "La–O": 2.28}, "neighbours": {"La1 and La2": "6 O at 2.28 to 2.60 Å", "La3": "5 O at 2.30 to 2.51 Å", "La4": "7 O at 2.37 to 2.69 Å", "Bi1": "5 O at 2.14 to 2.49 Å", "Bi2": "4 O at 2.09 to 2.42 Å [BiO₄, all to one side, with angles of 77 to 142°]", "O1 and O9": "2 La at 2.30 to 2.49 Å and 1 Bi at 2.10 to 2.31 Å", "O2, O3 and O7": "1 Bi at 2.09 to 2.25 Å and 3 La at 2.41 to 2.60 Å", "O4": "1 Bi at 2.24 Å and 2 La at 2.31 and 2.59 Å", "O5": "3 La (1 at 2.36, 1 at 2.38 and 1 at 2.45 Å) and 1 Bi at 2.38 Å", "O6": "3 La (1 at 2.28, 1 at 2.37 and 1 at 2.44 Å) and 1 Bi at 2.49 Å", "O8": "3 La (1 at 2.33, 1 at 2.50 and 1 at 2.69 Å) and 1 Bi at 2.42 Å"}, "shortest_distances_of_other_pairs_Å": {"La–Bi": 3.57, "La–La": 3.81}, "lowest_mixture_of_other_formulas": [{"formula": "La3Bi5O12", "space_group": "I-43m", "share_of_atoms": 0.533, "formation_energy_eV_per_atom": -2.251, "structure_is_by_analogy": true}, {"formula": "La2O3", "space_group": "P-3m1", "share_of_atoms": 0.467, "formation_energy_eV_per_atom": -3.683, "structure_is_from": "the Materials Project"}], "energy_above_that_mixture_meV_per_atom": 96}, "notes_on_the_results": {"notes": ["DFT reaches this structure both by itself and after a learned potential has taken the relaxation's first steps. No distortion of lower symmetry was looked for, except any that an order of spins or orbitals brings, so the crystal may be unstable against one.", "The crystal's relaxation moved far from the starting structure.", "Through its 5 to 7 O, each La shares edges with 1 to 5 La and 1 to 3 Bi, and corners with 2 to 5 La and 0 to 4 Bi. Through its 5 O, Bi1 shares edges with 5 La, and corners with 4 La. Through its 4 O, Bi2 shares edges with 3 La, and corners with 4 La.", "No moments survive from a start with parallel spins.", "The band gap is indirect, from the zone-boundary point k = (0.5, −0.5, 0.5) to a point near k = (0.01, −0.45, 0.63). The least direct gap lies at a point near k = (0.01, 0.52, −0.39). Here k is in the reciprocal axes of the conventional cell.", "Without spin–orbit coupling, a wide gap in r²SCAN of an oxide of Bi is typically within about 10% of the measured edge of absorption."]}, "run_times": {"relaxation_and_ground_state": ["The learned potential PET-MAD, first guess at the structure, which DFT may not use (15 atoms): 12 s on 4 vCPUs (Intel Xeon).", "r²SCAN single point, 4 runs (15 atoms): from 14 s (24 k-points) to 76 s (150 k-points) on 4 vCPUs, summing to 2.9 min.", "r²SCAN relaxation, 2 runs (15 atoms, 8 steps): 35 s (36 k-points) and 55 s (24 k-points) on 16 vCPUs.", "r²SCAN single point with band energies, 2 runs (15 atoms, 36 k-points): 12 s (bands at 46 k-points) and 26 s (bands at 146 k-points) on 16 vCPUs (AMD EPYC).", "r²SCAN+SOC single point with band energies, 2 runs (15 atoms, 24 k-points): 26 s (bands at 15 k-points) and 34 s (with a search for the band edges over many further k-points) on 16 vCPUs (AMD EPYC).", "Together these used 62 vCPU-minutes."]}}